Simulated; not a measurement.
{"film": "amorphous In–Ga–Zn oxide (In:Ga:Zn = 1:3:2)", "defect": "an oxygen vacancy", "method": "Plane-wave PAW DFT in VASP 6.6.1, with the potentials In_d, Ga_d_GW, Zn, O and H, at 450 eV, in a periodic amorphous cell of about 72 metal atoms, made self-consistent at the one k-point (¼, ¼, ¼). Each run begins with a rough one in PBEsol, which in a charged cell gives a BRMIX warning, as it starts from neutral atoms. Every run is a single point at a structure that r²SCAN relaxed in our DFT code, in a cell that a learned potential had quenched. A defect's structure is a minimum from a search about one site. It needn't be the lowest there, nor its charge the stable one. The cell has one defect for about 100 O, and a uniform background cancels any charge. Its O are matched to the perfect film's by the least movement, which also names any vacant site, and a distance from the defect is from the nearest of that site and its H. The O K edge is the absorption of X-rays by one O's 1s electron, in the dipole approximation, as the mean of three polarisations. The cell is made self-consistent, without spin, with a whole 1s electron or half of one taken from that O and from the cell, in the meta-GGA r²SCAN or LAK. With that density held, the empty levels are found at four special k-points. A line's energy is its level, plus the cost in total energy of the whole hole in the same functional, plus one constant for each method, which puts crystalline ZnO's highest peak at 537.6 eV, the median of seven published spectra, which span 1.1 eV. Lines are Gaussians, 1 eV wide at half height, and there are no vibrations or excitations of a second electron. Everything is for 528 to 548 eV. The edge is where the cross-section first reaches 0.25 Mb, the mean energy is weighted by it, and a peak is a maximum that stands out by 3% of the highest. An initial-state shift is the depth of r²SCAN's 1s level with no hole, less the mean in the perfect cell. For that, the levels of the half of the atoms that lie furthest from the defect are aligned with the perfect cell's. The O is the hydroxyl's, or at a vacancy the one within 4 Å whose level the vacancy changes most, up or down. It's compared with the O at the same site of the perfect film. A film's spectrum would be the mean over all its O. In, Ga and Zn count as bonded to O within 2.65, 2.35 and 2.5 Å, and to H within 2.45, 2.2 and 2.25, and H to O within 1.3.", "film's_making": "The film is modelled by 8 cubic, periodic and stoichiometric cells of 168 atoms, with no surface and no hydrogen of their own. A learned potential cooled each from a melt, at 10 K/ps from 1,900 to 700 K, at no pressure. r²SCAN relaxed the cells to zero pressure, though a cube keeps a shear stress of about 1 GPa, and aged them: it put a vacancy (neutral, and +2) or a proton at each O, or a hydride beside each metal atom, relaxed, undid that and relaxed again, and kept any form that was over 0.04 eV lower with no O–O or metal–metal bond. A wider search can still find lower ones. A sputtered or ALD film isn't made so, and its structure may differ.", "known_errors": "At three sites in r²SCAN with a whole hole, a 3×3×3 mesh in place of the four k-points changed the cross-section by 1% on average, and moved the edge and peaks by at most 0.1 eV, though a faint peak can come or go. No larger cell was tried, and no second code has repeated a spectrum.", "lab_check": "Six measured peaks of crystalline β-Ga₂O₃, In₂O₃ and Mg(OH)₂ were compared with our nearest ones. On the scale that we had fixed beforehand, from the highest peaks of ZnO and MgO, r²SCAN's with a whole hole were 1.0 eV off on average, or 30% of the peaks' spacing, which misses our bar of 15%. That matched different peaks of MgO, so after seeing the spectra we set the scale here on ZnO alone. On it the miss is 0.5 eV (15%) with a whole hole in either functional, which is no fresh test. Half a hole does as well on the oxides, but gives no separate first peak in the hydroxide. The heights weren't checked, and we found no measured spectrum of a film like these or of a defect.", "series": "O K edges: oxygen vacancies in amorphous In–Ga–Zn oxide (In:Ga:Zn = 1:3:2)", "cell": {"name": "cell 4, site 157", "atoms_with_no_defect": "In12 Ga36 Zn24 O96", "side_Å": 12.92, "film's_density_g/cm³": 5.48}, "charge": "0", "metals_about_the_vacant_site_in_the_perfect_film": "Ga3", "atoms_within_4_Å_of_the_defect_or_described_below,_by_their_numbers_in_this_cell,_xyz_in_Å": "the vacant site: 0.00 0.00 0.00; Ga 34: -0.62 0.90 -0.88; Ga 13: -0.31 -1.59 -0.35; Ga 45: 0.64 0.72 1.68; O 99: -0.80 1.66 0.82; O 157: 2.19 -0.27 1.26; O 119: -1.61 -2.36 0.75; O 94: 1.12 -2.75 0.09; O 111: 0.18 2.31 -1.87; O 164: -2.07 0.36 -2.11; O 153: -0.70 -2.09 -2.12; O 115: -0.32 -0.08 3.04; O 155: 1.76 2.24 1.84; Zn 49: 2.86 -1.92 0.44; Zn 57: -1.37 -1.79 2.65; Ga 31: -1.04 -0.79 -3.35; Zn 63: -2.06 2.80 1.89", "O": "atom 153", "is": "the most changed O within 4 Å", "neighbours_(and_how_many_O_each_metal_has)": "Ga at 1.82 Å (4 O), Zn at 1.87 Å (4 O), Ga at 1.88 Å (3 O)", "from_the_defect_Å": 3.06, "in_the_perfect_film": "Ga at 1.83 Å (4 O), Ga at 1.83 Å (5 O), Zn at 1.89 Å (4 O)", "moved_from_there_Å": 0.27, "initial-state_shift_in_r²SCAN_eV": -0.17, "of_which_the_change_from_the_perfect_film_eV": -0.37, "absorption_in_the_perfect_film": {"cross-section_in_Mb_at_every_0.5_eV_from_528_eV": {"r²SCAN, whole hole": "0.00 0.00 0.00 0.00 0.00 0.00 0.00 0.00 0.03 0.09 0.21 0.35 0.57 0.93 1.26 1.45 1.37 1.13 0.96 0.81 0.65 0.60 0.65 0.68 0.61 0.53 0.51 0.52 0.50 0.43 0.37 0.35 0.33 0.31 0.33 0.35 0.35 0.31 0.27 0.27 0.31", "r²SCAN, half a hole": "0.00 0.00 0.00 0.00 0.00 0.00 0.01 0.02 0.06 0.12 0.18 0.26 0.41 0.59 0.81 1.16 1.38 1.36 1.32 1.14 0.86 0.81 0.88 0.86 0.78 0.74 0.74 0.71 0.65 0.56 0.50 0.44 0.40 0.41 0.41 0.41 0.38 0.33 0.30 0.32 0.39", "LAK, whole hole": "0.00 0.00 0.00 0.00 0.00 0.00 0.00 0.01 0.04 0.12 0.25 0.41 0.68 1.01 1.25 1.38 1.28 1.05 0.87 0.73 0.60 0.59 0.64 0.66 0.59 0.51 0.50 0.50 0.45 0.40 0.36 0.35 0.33 0.31 0.32 0.34 0.33 0.28 0.25 0.27 0.32"}, "peaks_in_eV_(and_Mb)": {"r²SCAN, whole hole": "535.6 (1.45), 539.4 (0.68)", "r²SCAN, half a hole": "536.1 (1.38), 539.2 (0.89)", "LAK, whole hole": "535.5 (1.38), 539.3 (0.66)"}, "edge_eV": {"r²SCAN, whole hole": 533.14, "r²SCAN, half a hole": 533.43, "LAK, whole hole": 533.01}, "mean_energy_eV": {"r²SCAN, whole hole": 538.8, "r²SCAN, half a hole": 539.29, "LAK, whole hole": 538.7}}, "absorption_with_the_defect": {"cross-section_in_Mb_at_every_0.5_eV_from_528_eV": {"r²SCAN, whole hole": "0.00 0.00 0.00 0.00 0.00 0.00 0.01 0.05 0.14 0.23 0.32 0.46 0.67 0.90 1.09 1.04 0.84 0.81 1.03 1.07 0.86 0.76 0.71 0.64 0.55 0.48 0.48 0.52 0.51 0.48 0.44 0.41 0.39 0.36 0.37 0.36 0.32 0.29 0.30 0.32 0.34", "r²SCAN, half a hole": "0.00 0.00 0.00 0.00 0.00 0.02 0.05 0.10 0.16 0.23 0.31 0.43 0.55 0.70 0.91 1.00 0.89 0.91 1.06 1.05 1.08 1.09 1.00 0.88 0.71 0.64 0.67 0.68 0.67 0.61 0.54 0.50 0.47 0.47 0.47 0.41 0.35 0.34 0.36 0.38 0.40", "LAK, whole hole": "0.00 0.00 0.00 0.00 0.00 0.00 0.02 0.07 0.16 0.26 0.37 0.50 0.69 0.92 1.06 0.96 0.78 0.79 1.00 1.01 0.80 0.72 0.67 0.62 0.53 0.47 0.48 0.48 0.47 0.45 0.43 0.41 0.38 0.35 0.36 0.34 0.29 0.28 0.30 0.32 0.34"}, "peaks_in_eV_(and_Mb)": {"r²SCAN, whole hole": "535.1 (1.10), 537.3 (1.11), 541.6 (0.52)", "r²SCAN, half a hole": "535.4 (1.01), 537.1 (1.08), 538.3 (1.11), 541.5 (0.68)", "LAK, whole hole": "535.0 (1.06), 537.2 (1.06)"}, "edge_eV": {"r²SCAN, whole hole": 532.61, "r²SCAN, half a hole": 532.67, "LAK, whole hole": 532.43}, "mean_energy_eV": {"r²SCAN, whole hole": 538.89, "r²SCAN, half a hole": 539.28, "LAK, whole hole": 538.81}}, "change_from_the_perfect_film_eV": {"edge": {"r²SCAN, whole hole": -0.54, "r²SCAN, half a hole": -0.76, "LAK, whole hole": -0.58}, "mean energy": {"r²SCAN, whole hole": 0.1, "r²SCAN, half a hole": -0.01, "LAK, whole hole": 0.11}}, "run_times": ["r²SCAN ground state, with core levels and field gradients, in VASP, 2 runs (167 to 168 atoms): 634 to 820 s each on 16 vCPUs (AMD EPYC, Intel Xeon).", "r²SCAN single point with a core hole, and its absorption at that density, in VASP, 2 runs (167 to 168 atoms): 1,438 to 1,503 s each on 16 vCPUs (AMD EPYC).", "r²SCAN single point with half a core hole, and its absorption at that density, in VASP, 2 runs (167 to 168 atoms): 2,015 to 2,398 s each on 16 vCPUs (Intel Xeon).", "LAK single point with a core hole, and its absorption at that density, in VASP, 2 runs (167 to 168 atoms): 2,022 to 3,000 s each on 16 vCPUs (AMD EPYC, Intel Xeon).", "LAK ground state, with core levels and field gradients, in VASP, 2 runs (167 to 168 atoms): 602 to 824 s each on 16 vCPUs (Intel Xeon)."]}